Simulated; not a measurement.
{"formula": "Sr2Au2Ge", "space_group": "C2/m", "property": "electric field gradients and quadrupole couplings", "method": {"name": "r²SCAN", "program": "dft", "known_error": "These runs use's own PAW data, which differ from the ground state's."}, "notes": ["The gradients are for atoms at rest. Vzz is the tensor's principal value of largest size. A coupling is the size of eQVzz/h, for the isotope's tabulated quadrupole moment Q (Stone, IAEA, INDC(NDS)-0833, 2021). A site's number counts its element's sites in the structure's order.", "Spin–orbit coupling is left out, which can move the gradients at and beside Au. In our tests it moved some heavy elements' by next to nothing, and Bi's in Bi₂Se₃ by over half."], "caution": "Some of these results are doubtful; see the notes after them.", "structure": {"cell": {"a": 11.586, "b": 4.428, "c": 11.834, "beta": 115.45}, "sites": [["Sr", "4i", 0.0968, 0, 0.3977], ["Sr", "4i", 0.3043, 0, 0.8661], ["Au", "4i", 0.0377, 0, 0.9043], ["Au", "4i", 0.3744, 0, 0.3817], ["Ge", "4i", 0.4325, 0, 0.1841]], "relaxed_in": "r²SCAN", "starting_structure": "a calculated one from the Alexandria database"}, "values": {"sites": {"Sr1": {"Vzz_1e21_V_per_m2": 3.6, "asymmetry": 0.35, "isotope": "87Sr", "quadrupole_coupling_size_MHz": 26.5, "highest_NQR_line_MHz": 4.38}, "Sr2": {"Vzz_1e21_V_per_m2": -4.04, "asymmetry": 0.44, "isotope": "87Sr", "quadrupole_coupling_size_MHz": 29.8, "highest_NQR_line_MHz": 4.88}, "Au1": {"Vzz_1e21_V_per_m2": 36.0, "asymmetry": 0.52, "Vzz_axis": "at 89° to its shortest bond (to Ge)", "isotope": "197Au", "quadrupole_coupling_size_MHz": 476, "highest_NQR_line_MHz": 249}, "Au2": {"Vzz_1e21_V_per_m2": -30.4, "asymmetry": 0.7, "Vzz_axis": "towards a neighbouring Ge", "isotope": "197Au", "quadrupole_coupling_size_MHz": 402, "highest_NQR_line_MHz": 217}, "Ge": {"Vzz_1e21_V_per_m2": -5.67, "asymmetry": 0.55, "isotope": "73Ge", "quadrupole_coupling_size_MHz": 26.9, "highest_NQR_line_MHz": 4.37}}}, "ground_state": {"method": "r²SCAN", "program": "dft", "energy_above_hull_meV_per_atom": 41, "magnetic_order": "none"}, "notes_on_the_results": {"notes": ["By Löwdin's projections in the DFT code, Au1's d orbitals hold 9.62 electrons, and dxy + dx²−y² − (dxz + dyz)/2 − dz² is −0.07, with z along the axis of Vzz; Au2's d orbitals hold 9.70 electrons, and dxy + dx²−y² − (dxz + dyz)/2 − dz² is +0.04, with z along the axis of Vzz. These counts move charge from anions to cations, so they compare only between sites with like neighbours, and to about 0.03 electron. A positive imbalance makes Vzz more positive, but uneven p orbitals, which aren't counted, often outweigh it.", "The gradient at Au1 and Au2 is less sure than the known error says. Those of linear gold(I) were 11 to 38% too small, and those of square-planar gold(III) up to 1.9 mm/s off, most of all where the measured one is near zero.", "At Sr1, Sr2 and Ge, a coarser mesh of k-points may change the gradient by up to a quarter, or by 0.04 × 10²¹ V/m² where it is small."]}, "run_times": {"this_property": ["r²SCAN single point with electric field gradients (10 atoms, 1,680 k-points): 80 s on 16 vCPUs (Intel Xeon).", "r²SCAN single point with electric field gradients on a coarser k-mesh as a check (10 atoms, 800 k-points): 86 s on 4 vCPUs (Intel Xeon).", "r²SCAN single point (10 atoms, 400 k-points): 24 s on 16 vCPUs (AMD EPYC).", "Together these used 33 vCPU-minutes."]}}